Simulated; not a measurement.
{"formula": "BaTiO3", "space_group": "Amm2", "property": "point defect", "of": {"defect": "interstitial O"}, "method": {"name": "r²SCAN supercell at one k-point, searched from several starting structures in PBEsol, relaxed in VASP, given its energies by single points in our DFT code, corrected for its size, and set against HSE06's band edges, with VASP's changes of energy in a larger supercell of 130 atoms", "program": "VASP 6.6.1 for the supercells' structures, with our DFT code for their energies, our DFT code for the band edges and the permittivity, and pydefect 0.10.1 for the correction", "known_error": "This sort of defect wasn't checked systematically, but donors' levels deeper than 0.1 eV were 0.4 eV from measured ones on average, and anion vacancies' 0.6 eV; formation energies were 0.5 eV off for Schottky and Frenkel pairs, nearly all in halides, and a like calculation of neutral oxygen vacancies was 0.8 eV off; those tests had no larger supercell. All those tests but the oxygen vacancies' had VASP's energies for the supercells, and not our DFT code's. The cells weren't relaxed again in our DFT code, which would usually change the energies only slightly. A capture's relaxation and emission peak are more sensitive to that."}, "notes": ["Charges from +2 to −2 were calculated, in a supercell of 60 atoms whose images lie 9.8 Å apart. There, at one mean-value k-point, away from Γ, VASP relaxed 29 defect structures with PBEsol, and then, with r²SCAN, the best at each charge that the defect held. A relaxation stops, often at its first step in the second functional, once it is predicted to gain under 4 meV more in the first or 8 meV in the second, and that gain is counted. One that runs out of steps may have up to 50 meV left. The size correction (after Kumagai and Oba) uses a static permittivity taken as 22 to over 200 by axis. In our DFT code's perturbation theory with r²SCAN a polar vibration is imaginary, at 74i cm⁻¹, so the crystal has no static permittivity of its own, and that vibration is taken as real and very soft.", "O₂ is taken as no richer than at 1000 K and 1 bar, and all else is at 0 K.", "Each charge's spin was chosen in PBEsol, at a k-point that splits degenerate levels, so a higher one may be the true one. Only its likeliest places were calculated, so a lower one may have been missed. Only the nearest neighbours are listed, so longer bonds may be left out. In such a compound of Ti, HSE06's gap may be too wide as well as too narrow, and the levels' depths err with it. The edges' error also passes into the formation energies of charged states, and of those with a shallow or localised carrier.", "The remaining notes are on the crystal's structure and ground state.", "The gap in r²SCAN is typically 20 to 30% too narrow, by our tests."], "caution": "Some of these results are doubtful; see the notes after them.", "values": {"host_band_gap_eV": 3.75, "stable_charges": null, "transition_levels": [{"charges": "+2/+1", "above_valence_band_eV": null, "below_conduction_band_eV": null}, {"charges": "+1/0", "above_valence_band_eV": 0.85, "below_conduction_band_eV": 2.9}, {"charges": "0/-2", "above_valence_band_eV": 2.66, "below_conduction_band_eV": 1.08}], "formation_energy_with_fermi_level_at_valence_band_top_eV": {"+2": null, "+1": 1.99, "0": 2.83, "-1": 6.23, "-2": 8.16}, "formation_energy_with_fermi_level_in_mid_gap_eV": 2.83, "growth_for_these_energies": {"favours_the_defect": "most", "chemical_potentials_from_elements_at_0_K_eV": {"O": -1.1}, "in_equilibrium_with": ["O₂ gas at 1000 K and 1 bar"]}, "opposite_growth": {"chemical_potentials_from_elements_at_0_K_eV": {"O": -5.4}, "in_equilibrium_with": ["solid Ti₂O from the Materials Project", "solid Ba₂TiO₄ from the Materials Project"], "adds_to_formation_energy_eV": 4.3}, "unpaired_electrons": {"+2": 0, "+1": 1, "0": 0, "-2": 0}}, "structure": {"cell": {"a": 3.963, "b": 5.716, "c": 5.749}, "sites": [["Ba", "2a", 0, 0, 0], ["Ti", "2b", 0.5, 0, 0.4844], ["O", "2a", 0, 0, 0.5181], ["O", "4e", 0.5, 0.243, 0.2713]], "relaxed_in": "r²SCAN", "starting_structure": "a measured one from the Crystallography Open Database"}, "ground_state": {"method": "r²SCAN", "program": "our DFT code", "energy_above_hull_meV_per_atom": 0, "magnetic_order": "none"}, "notes_on_the_results": {"notes": ["By its imaginary polar vibration the perfect crystal would distort at 0 K, and these numbers are for the undistorted form.", "Aligned by the mean electrostatic potential, HSE06's valence-band top lies 0.71 eV below r²SCAN's, and its conduction-band bottom 0.42 eV above r²SCAN's, whose gap is 2.62 eV with the supercell's settings. Unless it is said below, a deep level stays put while those edges move, so its depth changes by that edge's shift.", "The formation energies and levels are from single points in our DFT code with r²SCAN, at the same k-point, on the structures that VASP relaxed: the perfect cell's and the defect's at charges of +2, +1, 0, −1 and −2, and also as the trapped hole distorts it. The elements' energies are our DFT code's too, as the chemical potentials are. The structures, the spins, the orbitals that decide which states count, the changes in the larger supercell and the relaxation that follows a capture are VASP's. So are r²SCAN's own gap and band edges above.", "With r²SCAN, VASP also relaxed the states that are stable or nearly so in a larger supercell, of 130 atoms whose images lie 12.6 Å apart, and corrected them likewise. That changed their energies by +0.17 eV at +1, −0.05 eV at 0, +0.01 eV at −1 and +0.04 eV at −2. The results include those changes, while the structures, the relaxation that follows a capture and the energy of any state that wasn't run there are the first cell's. Counting from the valence-band top, the first cell alone gave (+2/+1) at 0.50 eV; (+1/0) at 1.07 eV; (0/−2) at 2.61 eV. Not all of that is settled. A still larger cell might move (+1/0) by up to as much again, either way.", "Not every state passed its checks in the larger supercell: at a charge of +2, a filled level lies too near an empty one there to be sure that it holds its electrons. So that cell gives no settled energy at a charge of +2. Any figure for that charge is only rough, and takes its change from the nearest states that passed, as +0.17 eV at +2. That leaves the list of stable charges and the level (+2/+1) unsettled.", "The level (0/−2) takes more than one electron at once (negative U), and there the charge −1 lies 0.73 eV higher.", "At a charge of −2, it has 2 Ti at 1.94 Å, 1 O at 2.13 Å and 2 Ba at 2.45 Å, and one O atom has moved 1.1 Å away from it. At a charge of 0, it has 1 O at 1.45 Å, and one O atom has moved 0.8 Å away from it. At a charge of +1, with one unpaired electron and 78% of the atoms' spin on four O, it has 1 O at 1.34 Å. At a charge of +2, it has 1 O at 1.33 Å.", "From its element at 0 K, whatever else that would form, it costs 1.10 eV less.", "No figures are given for its capture of an electron at a charge of +1, since the larger supercell changed the energies of the two charges very unequally, but the atoms' relaxation between them was calculated only in the smaller one.", "This method gives each carrier all of its band edge's move from r²SCAN to HSE06, or none of it, though a carrier may really take a part. Carriers that several atoms near the defect share, or that spread widely only in the larger supercell, are given none, which may leave the calculated state too low at a charge of +2 and +1. So the energy at a charge of +2 turns on that, and isn't settled. That leaves the same results unsettled.", "These numbers aren't settled, and are only for information. The charges that came out stable are +2, +1, 0 and −2. With the Fermi level at the valence-band top, the formation energy came out at 1.48 eV at a charge of +2. Counted from the valence-band top, the runs put the level (+2/+1) at 0.50 eV."]}, "run_times": {"this_property": ["Our DFT code, r²SCAN single point, 9 runs: from 5 s (5 atoms, 128 k-points) to 50 s (61 atoms, 1 k-point, spin-polarised, charged cell) on 4 vCPUs, summing to 4.2 min.", "Our DFT code, HSE06 single point with band energies (5 atoms, 128 k-points, bands at 1 k-point): 14 s on 16 vCPUs (AMD EPYC).", "Our DFT code, r²SCAN single point with band energies, 2 runs (5 atoms, 250 k-points): 5 s (bands at 4 k-points) and 5 s (bands at 22 k-points) on 4 vCPUs (AMD EPYC).", "Our DFT code, r²SCAN DFPT Γ-point phonons, permittivity and Born charges with their ground state (5 atoms, 128 k-points, further k-points of its own for the field's response): 18 s on 4 vCPUs (AMD EPYC).", "pydefect, finite-size charge corrections, 38 runs: 2 to 7 s each on 4 vCPUs (AMD EPYC), summing to 2.0 min.", "Its runs, timed or not, include those on the perfect crystal, and any on an element, but not those behind its hull of competing phases."]}}